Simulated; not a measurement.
{"formula": "BiCrO3", "space_group": "C2/c", "property": "magnetic ordering temperature, exchange couplings and magnons", "method": {"name": "r²SCAN+U (U = 1 eV on Cr) fit to collinear orders' energies, with a classical Monte Carlo", "program": "The DFT code and UppASD 6.0.2", "known_error": "On oxides and fluorides with a U it was mostly too low, and came within a quarter of the measured ordering temperature for 7 of 9 in our first test but only 1 of 11 in a second, where it gave 0.1 to 2 times the measured one, and it was far too high for a ferromagnetic iodide."}, "notes": ["The couplings are from the energies of collinear orders, with the relaxed crystal held. 23 runs were made, in cells of up to 40 atoms. The k-meshes have 20 to 42 points.", "The magnons are from linear spin-wave theory without anisotropy.", "The Curie–Weiss temperature is much rougher than an ordering temperature, and can have the wrong sign where couplings compete.", "A coupling's neighbours are the number of such pairs that an atom of its first site has, on average.", "With the same couplings, quantum spins S would have mean-field and Curie–Weiss temperatures (S + 1)/S times as large as these classical ones.", "With a U the couplings and magnons may still be too strong. Classical spins order too low, which can hide that in the temperature.", "An element's sites are numbered as they come in the structure.", "The values leave out spin–orbit coupling.", "The remaining notes are on the crystal's structure and ground state.", "The measured crystal that matches it was made under high pressure, and may be only metastable at normal pressure.", "In our tests on oxides, the gap in r²SCAN with a U missed measured ones by 0.5 eV on average, and was about as often too wide as too narrow.", "With spin–orbit coupling a gap in r²SCAN+U is usually too narrow, so it needn't be nearer the real one than the gap without.", "r²SCAN+U can choose the wrong magnetic order, or give one to a crystal that really has none."], "caution": "The crystal's structure or ground state is in some doubt; see the notes after the results.", "values": {"neel_temperature_K": 67, "mean_field_temperature_K": 106, "curie_weiss_temperature_K": -96, "model_keeps_the_order": true, "magnon_bandwidth_meV": 20, "fastest_magnon_speed_km_per_s": 7.8, "slowest_magnon_speed_km_per_s": 2.7, "mean_spins_with_what_they_induce_μB": {"Cr1": 3.0, "Cr2": 3.0}, "chief_couplings": [{"pair": "Cr1–Cr2", "distance_Å": 3.88, "neighbours": 2, "spins": "opposed", "J_meV": -4.2}, {"pair": "Cr1–Cr2", "distance_Å": 3.88, "neighbours": 2, "spins": "parallel", "J_meV": 0.1}, {"pair": "Cr1–Cr2", "distance_Å": 3.96, "neighbours": 2, "spins": "opposed", "J_meV": -8.3}, {"pair": "Cr1–Cr2", "distance_Å": 6.69, "neighbours": 2, "spins": "parallel", "J_meV": 0.21}, {"pair": "Cr2–Cr2", "distance_Å": 5.49, "neighbours": 2, "spins": "opposed", "J_meV": -0.26}, {"pair": "Cr2–Cr2", "distance_Å": 5.49, "neighbours": 4, "spins": "opposed", "J_meV": -0.19}, {"pair": "Cr2–Cr2", "distance_Å": 5.61, "neighbours": 2, "spins": "opposed", "J_meV": -0.24}, {"pair": "Cr2–Cr2", "distance_Å": 7.75, "neighbours": 2, "spins": "parallel", "J_meV": 0.7}, {"pair": "Cr1–Cr1", "distance_Å": 5.54, "neighbours": 4, "spins": "opposed", "J_meV": -0.21}]}, "measured": ["The measured magnetic order is antiferromagnetic, in a G-type pattern, with weak ferromagnetism, down to 7 K, by neutron diffraction (quoted by McLeod et al., arXiv:0910.0290, 2009).", "The measured Néel temperature is 109 K (quoted by McLeod et al., arXiv:0910.0290, 2009).", "The measured Weiss temperature is −351 K, fitted between 250 and 400 K, from the magnetic susceptibility, on a polycrystal (Belik, Science and Technology of Advanced Materials, 2015).", "A real order can be non-collinear, or repeat over a longer distance than any of the few arrangements that are calculated.", "A measured Weiss temperature is the intercept of a fit, and depends on the range that is fitted and on the crystal field as well as on the exchange.", "Measured: Curie-Weiss temperature -351 K (fitted between 250 and 400 K, from the magnetic susceptibility, on a polycrystal).", "Measured: Curie-Weiss temperature -351 K (C2/c, fit 250-400 K, Curie-Weiss fit).", "Measured: Néel temperature 114 K (with weak ferromagnetism).", "Measured: Néel temperature 110 K (polycrystal, G-type, with weak parasitic ferromagnetism).", "Measured: Néel temperature 110 K (perovskite, G-type antiferromagnet or parasitic weak ferromagnet)."], "structure": {"cell": {"a": 9.49, "b": 5.506, "c": 9.626, "beta": 108.71}, "sites": [["Bi", "8f", 0.1333, 0.2098, 0.6308], ["Cr", "4c", 0.25, 0.25, 0], ["Cr", "4e", 0, 0.2391, 0.25], ["O", "8f", 0.0861, 0.1968, 0.0863], ["O", "8f", 0.1449, 0.0238, 0.8419], ["O", "8f", 0.1543, 0.4718, 0.3668]], "relaxed_in": "r²SCAN+U (U = 1 eV on Cr)", "starting_structure": "a measured one from the Crystallography Open Database"}, "ground_state": {"method": "r²SCAN+U", "program": "dft", "energy_above_hull_meV_per_atom": 20, "magnetic_order": "antiferromagnetic"}, "notes_on_the_results": {"notes": ["They are fitted to E = −Σ J e·e over pairs of unit vectors, so a positive J favours parallel spins. There are 16 couplings, out to 7.7 Å, which take in those of longer bonds. Of the couplings, 7 are too small to tell from none, and taken as none. The fit has no separate term for 2 bonds within that reach. The fit misses the energies by 0.11 meV per spin, where those energies span 26 meV per spin.", "All of one atom's couplings add up to: Cr1 +26.3, Cr2 +28.6 meV. In such a sum each counts as positive where it favours this order. In the model, parallel spins lie 26 meV per spin above this order, with the structure held.", "In the model this order is stable against every small turn, so no spiral, canting or other order lies lower.", "The remaining notes are on the crystal's structure and ground state.", "The ground state's band edges weren't searched for again with spin–orbit coupling, so its gap with that may be too wide."]}, "run_times": {"this_property": ["r²SCAN+U single point, 20 runs (spin-polarised): from 13 s to 27 s (both of those: 40 atoms, 24 k-points) on 16 vCPUs (AMD EPYC), summing to 6.3 min.", "r²SCAN+U single point, 3 runs (20 atoms, 42 k-points, spin-polarised): 21 to 22 s each on 4 vCPUs (AMD EPYC), summing to 65 s.", "UppASD, classical Heisenberg Monte Carlo temperature scan with the model's ground state and spin waves (8 spins and 60 couplings per cell, supercells of some thousands of spins): 26 s on 16 vCPUs (AMD EPYC).", "Together these used 1.9 vCPU-hours."]}}